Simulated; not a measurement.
{"formula": "NaGa2VO6", "space_group": "C2/c", "property": "orbital make-up of the electronic states", "method": {"name": "r²SCAN, with Löwdin's projections of the states", "program": "our DFT code", "known_error": "In our tests on 61 crystals, our DFT code and VASP agreed within 0.05 eV on a centre and 1 point on a share nine times in ten, but another choice of orbitals often changes a share by 10 to 60% of itself, and typically moves a centre by 0.1 eV, or by 0.3 for an early metal's d and 0.7 for a metal's p."}, "notes": ["Our DFT code projects the states on free atoms' orbitals, made orthogonal by Löwdin's method, and our own script averages over energy, so counts and shares are approximate.", "A shell's centre is the mean energy of the middle 80% of its filled states, over all its element's atoms, and its marks are the means around their 10% and 90% points. Its count includes its share of the bonds, so a formally empty shell has one too.", "What a shell has below the lowest energy that is counted, as in the 2s bands of N, O and F, is left out, so its count can be short.", "Energies are from the valence-band top, and states are counted down to −12 eV, or −17 for Ga 4s. A shell may have gaps between its marks, so its centre is a mean and needn't be a level. Weight in a distant band can pull a mark far out, and the centre too.", "The shares of the highest filled and the lowest empty state are means over any states that are degenerate with them. Those within 0.3 eV can differ, since a flatter band nearby can outweigh that state.", "The rest of the states lies in shells that aren't named, such as most elements' outer s, or in no orbital, as between the atoms. Most metals' empty p shells aren't projected on, so their neighbours' counts and shares take in part of that weight.", "The remaining notes are on the crystal's structure and ground state.", "In a chromate or an alkali metal's vanadate, the gap in r²SCAN can be too wide, as four were by 15 to 23% in our tests."], "structure": {"cell": {"a": 9.082, "b": 10.947, "c": 5.848, "beta": 114.77}, "sites": [["Na", "4e", 0, 0.104, 0.25], ["Ga", "8f", 0.1315, 0.4241, 0.1662], ["V", "4e", 0, 0.8143, 0.25], ["O", "8f", 0.096, 0.2653, 0.0231], ["O", "8f", 0.1186, 0.4394, 0.4729], ["O", "8f", 0.1326, 0.0898, 0.699]], "relaxed_in": "r²SCAN", "starting_structure": "a calculated one from the Alexandria database"}, "values": {"filled_shells": {"Ga 4s": {"electrons_per_atom": 0.5, "centre_eV": -5.54, "lower_mark_eV": -6.3, "upper_mark_eV": -3.1}, "Ga 4p": {"electrons_per_atom": 0.7, "centre_eV": -3.38, "lower_mark_eV": -4.7, "upper_mark_eV": -1.4}, "V 3d": {"electrons_per_atom": 2.9, "centre_eV": -3.54, "lower_mark_eV": -5.0, "upper_mark_eV": -2.0}, "O 2p": {"electrons_per_atom": 4.9, "centre_eV": -2.29, "lower_mark_eV": -4.7, "upper_mark_eV": -0.5}}, "shares_within_0.3_eV_of_the_valence_band_top_percent": {"O 2p": 96, "Ga 4p": 1, "V 3d": 1, "the rest": 2}, "shares_within_0.3_eV_of_the_conduction_band_bottom_percent": {"V 3d": 69, "O 2p": 24, "Ga 4s": 2, "Ga 4p": 1, "the rest": 4}, "shares_of_the_highest_filled_state_percent": {"O 2p": 97, "Ga 4p": 1, "the rest": 2}, "shares_of_the_lowest_empty_state_percent": {"V 3d": 66, "O 2p": 19, "Ga 4s": 9, "the rest": 5}}, "ground_state": {"method": "r²SCAN", "program": "our DFT code", "energy_above_hull_meV_per_atom": 58, "magnetic_order": "none"}, "run_times": {"this_property": ["Our DFT code, r²SCAN single point with density of states (20 atoms, 80 k-points, 891-point k-mesh for the density of states): 69 s on 16 vCPUs (Intel Xeon)."]}}